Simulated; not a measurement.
{"material": "amorphous SiO₂/largely crystalline HfO₂ with an oxide layer of B", "family": "dipole layers between amorphous silica and largely crystalline hafnia", "design": {"dopant": "B", "codopant": null, "share": 50}, "added_cations_1e14_per_cm2": {"B": 7.26}, "method": "Learned potentials made this structure. NEP89 quenched the two films, and PET-MAD relaxed them, and then, with every mass set to 25 u, melted the middle of the stack at 5000 K, held it at 3200 K for 4.5 ps, cooled it to 1400 K in 9 ps and then to 100 K, and relaxed it. r²SCAN at 500 eV (PAW, Γ point, dipole correction) then relaxed it for up to 12 steps, towards 0.12 eV/Å. Atoms tagged 0 stayed where the potentials put them, and those tagged 2 moved as one body. A threshold shift is the vacuum step of a blank, which is the same stack with a layer of HfO₂, less this stack's.", "check_against_measurements": "This method missed its check: for six elements, differences between mean shifts were 0.32 V off, where 0.25 was allowed and predicting no change gives 0.44. That supports a large change's direction, and not its size. The other quantities are unchecked. No measured shift was compared for B.", "limits": "There is no silicon channel, gate metal or fixed charge, and the layer was put at the interface by hand. The potentials have no explicit long-range electrostatics. PET-MAD's energies favour large dipoles more than r²SCAN's do, so it probably exaggerates differences between layers. The slab's free faces can set its gap.", "note": "This is one small glass. Its step scatters by about 0.8 V from glass to glass, so only the mean of many is a prediction. A state's shares are as the DFT code divides it among the atoms, and another division would give other shares.", "caution": "Some of these results are doubtful; see the notes after them.", "zero_of_the_shifts": "The blank only adds HfO₂ to HfO₂, which should shift nothing, yet its vacuum step lies 0.26 ± 0.05 V from that of the stack with no layer, for an unknown cause. So the zero of these shifts is unsure by about that much, and those from the blank were mostly more negative than the measured ones. This layer's mean shift is negative from the blank and positive from the stack with no layer, so the calculation doesn't show which way it moves a threshold.", "threshold_shift_of_all_cells_V": {"mean": -0.07, "standard_error": 0.08, "cells": 127, "mean_from_the_stack_with_no_layer": 0.189}, "r2SCAN": {"vacuum_step_hafnia_less_silica_eV": -2.449, "slab_gap_eV": 3.491, "highest_filled_state_shares": {"O": 0.95, "Si": 0.0, "Hf": 0.03, "B": 0.02}, "lowest_empty_state_shares": {"O": 0.39, "Si": 0.0, "Hf": 0.61, "B": 0.0}, "threshold_shift_V": 1.159, "largest_force_left_eV_per_angstrom": 0.07, "dopants": {"B": {"effective_coordination_number": 2.99, "oxygen_bond_angstrom": 1.367, "share_of_its_oxygens_on_Si": 0.12, "share_of_its_oxygens_on_Hf": 0.47}}, "Si_O_Si_bridges": 47, "oxygens_on_one_Si": 2, "O_O_bonds": 0}, "structure_from_the_learned_potentials": {"cell_angstrom": [10.5, 10.5, 29.0], "elements": "O O O Si O Si Si Si Si O O O Si O O Si O O Si O Si O O Si O Si O Si O Si O O O O O Si O O Si O Si O O O O O O Si O O O O O O O Si O Si Si Si Si O Si O O O O O Si O O O O Hf O Hf Hf O O O O O O O O O Hf Hf O O O Hf O Hf O O O O Hf O Hf O O O Hf O Hf Hf O O O O Hf Hf Hf O Hf Hf O Hf O O O Hf Hf Hf O O O Hf O Hf O O O O O O O O Hf O O O O O O O O B O O B O O B B O B O B B O B", "tags": "10100111100101111100001100001000111111010101001000010001111010110101010022122122122221112121112222212211211121221221111211112212122111212111122211111111111111111111", "positions_angstrom": [[2.93, 5.288, 10.219], [8.64, 5.703, 7.753], [2.704, 9.879, 8.985], [5.654, 4.928, 6.943], [6.681, 10.021, 9.052], [5.989, 0.964, 9.314], [0.731, 3.926, 12.107], [3.369, 4.678, 11.665], [1.607, 4.792, 9.441], [6.353, 4.644, 8.389], [8.553, 8.902, 7.634], [0.926, 2.485, 12.808], [1.719, 0.686, 8.734], [8.175, 0.883, 12.255], [7.815, 6.141, 12.041], [9.096, 10.151, 11.734], [3.726, 3.092, 11.504], [0.138, 10.369, 12.214], [2.967, 1.622, 6.164], [2.766, 3.223, 5.853], [8.082, 9.222, 9.132], [2.188, 3.916, 8.222], [7.714, 7.854, 9.978], [1.52, 10.399, 11.346], [8.873, 7.211, 5.605], [7.969, 4.474, 8.599], [9.904, 9.843, 5.593], [2.728, 4.519, 6.807], [2.002, 4.836, 12.554], [0.227, 0.651, 6.134], [0.451, 7.987, 6.975], [4.494, 1.259, 5.671], [7.392, 3.452, 12.296], [9.1, 10.06, 10.088], [8.427, 4.493, 10.122], [2.744, 8.424, 9.656], [1.224, 1.064, 10.199], [5.984, 7.935, 12.111], [8.563, 2.838, 6.212], [2.916, 0.502, 12.028], [8.208, 5.837, 6.182], [6.954, 1.905, 10.221], [2.876, 1.287, 7.759], [5.545, 1.494, 12.443], [8.455, 3.114, 7.825], [5.592, 3.574, 6.077], [0.736, 3.895, 10.462], [9.53, 8.482, 6.421], [0.432, 0.506, 7.75], [6.58, 5.996, 6.134], [1.726, 0.815, 5.472], [1.574, 8.837, 10.81], [4.114, 5.325, 7.068], [0.811, 6.047, 8.761], [7.326, 1.817, 5.796], [7.491, 7.658, 11.595], [4.588, 0.927, 10.124], [4.147, 1.513, 11.574], [4.485, 7.315, 12.164], [1.43, 6.865, 7.509], [7.015, 1.937, 11.853], [1.761, 5.754, 6.358], [8.336, 4.654, 11.734], [9.775, 4.516, 12.473], [8.563, 4.352, 5.526], [4.548, 5.667, 12.131], [5.712, 1.647, 7.91], [3.861, 7.864, 10.717], [5.797, 2.002, 6.339], [8.487, 8.749, 12.295], [2.737, 7.598, 8.139], [9.898, 2.016, 5.83], [8.268, 3.102, 21.714], [9.741, 10.101, 23.099], [3.409, 1.308, 16.111], [9.743, 3.101, 23.099], [1.904, 8.351, 21.996], [0.527, 9.221, 14.75], [0.537, 4.849, 23.466], [3.017, 6.601, 21.711], [9.744, 8.172, 19.399], [5.738, 6.603, 21.517], [8.596, 1.353, 23.527], [3.345, 4.851, 23.525], [8.266, 6.604, 21.715], [2.802, 2.728, 14.268], [5.543, 3.25, 19.388], [2.932, 8.545, 17.745], [0.536, 8.352, 23.47], [6.922, 8.363, 19.879], [5.737, 10.102, 21.518], [5.631, 9.94, 19.354], [4.571, 5.054, 18.569], [0.591, 6.56, 19.33], [0.49, 3.101, 21.511], [5.785, 1.351, 23.474], [3.019, 3.102, 21.711], [8.596, 8.354, 23.528], [4.491, 3.1, 23.101], [3.986, 2.196, 19.152], [7.154, 1.353, 22.003], [3.344, 1.352, 23.524], [9.202, 8.717, 16.273], [1.498, 10.054, 17.733], [7.156, 4.852, 22.001], [1.324, 1.345, 19.756], [5.81, 6.562, 19.358], [0.393, 9.94, 19.421], [0.488, 10.1, 21.512], [6.852, 9.972, 17.783], [0.488, 6.602, 21.512], [8.597, 4.854, 23.526], [8.322, 8.481, 18.0], [7.152, 8.353, 22.004], [1.906, 4.85, 21.996], [2.04, 6.666, 17.84], [3.084, 4.938, 17.074], [2.702, 1.34, 17.923], [6.914, 4.849, 19.909], [4.488, 10.101, 23.102], [3.944, 10.274, 18.396], [6.839, 3.223, 17.899], [1.739, 4.903, 19.926], [8.316, 4.75, 18.116], [1.905, 1.352, 21.995], [9.742, 6.602, 23.099], [1.752, 8.365, 19.836], [5.786, 4.851, 23.471], [8.719, 4.44, 16.191], [4.489, 6.6, 23.101], [5.74, 3.101, 21.517], [7.898, 1.41, 17.903], [3.472, 6.101, 15.488], [9.887, 6.377, 17.53], [3.344, 8.351, 23.523], [7.269, 6.618, 17.954], [0.536, 1.352, 23.467], [9.2, 10.481, 18.562], [4.551, 7.998, 18.886], [8.108, 1.656, 15.992], [0.541, 3.304, 19.392], [3.016, 10.102, 21.712], [8.265, 10.102, 21.715], [5.784, 8.351, 23.476], [4.043, 3.545, 16.101], [3.452, 8.394, 15.876], [0.528, 4.863, 16.031], [1.826, 3.271, 17.806], [1.479, 0.801, 14.392], [3.461, 2.494, 15.462], [9.61, 0.57, 14.627], [0.19, 7.078, 15.384], [9.265, 1.685, 15.307], [6.655, 1.317, 19.748], [10.182, 2.735, 15.368], [0.016, 6.142, 16.325], [9.944, 3.982, 15.853], [3.785, 7.666, 13.596], [3.556, 7.363, 14.956], [9.741, 4.958, 19.549], [10.25, 8.384, 15.471], [0.364, 0.054, 14.519], [9.352, 2.759, 18.42], [1.712, 2.017, 13.842]]}, "structure_after_r2SCAN": {"cell_angstrom": [10.5, 10.5, 29.0], "elements": "O O O Si O Si Si Si Si O O O Si O O Si O O Si O Si O O Si O Si O Si O Si O O O O O Si O O Si O Si O O O O O O Si O O O O O O O Si O Si Si Si Si O Si O O O O O Si O O O O Hf O Hf Hf O O O O O O O O O Hf Hf O O O Hf O Hf O O O O Hf O Hf O O O Hf O Hf Hf O O O O Hf Hf Hf O Hf Hf O Hf O O O Hf Hf Hf O O O Hf O Hf O O O O O O O O Hf O O O O O O O O B O O B O O B B O B O B B O B", "tags": "10100111100101111100001100001000111111010101001000010001111010110101010022122122122221112121112222212211211121221221111211112212122111212111122211111111111111111111", "positions_angstrom": [[2.929, 5.307, 10.207], [8.64, 5.703, 7.753], [2.697, 9.881, 8.955], [5.654, 4.928, 6.943], [6.681, 10.021, 9.052], [5.984, 0.963, 9.31], [0.739, 3.925, 12.071], [3.375, 4.7, 11.646], [1.612, 4.798, 9.429], [6.353, 4.644, 8.389], [8.553, 8.902, 7.634], [0.951, 2.465, 12.733], [1.719, 0.686, 8.734], [8.185, 0.886, 12.229], [7.852, 6.144, 12.055], [9.116, 10.159, 11.716], [3.763, 3.12, 11.465], [0.158, 10.371, 12.203], [2.967, 1.622, 6.164], [2.766, 3.223, 5.853], [8.082, 9.222, 9.132], [2.188, 3.916, 8.222], [7.747, 7.849, 9.979], [1.548, 10.398, 11.343], [8.873, 7.211, 5.605], [7.969, 4.474, 8.599], [9.904, 9.843, 5.593], [2.728, 4.519, 6.807], [2.001, 4.839, 12.529], [0.227, 0.651, 6.134], [0.451, 7.987, 6.975], [4.494, 1.259, 5.671], [7.399, 3.453, 12.303], [9.112, 10.061, 10.077], [8.425, 4.492, 10.125], [2.761, 8.435, 9.619], [1.241, 1.06, 10.202], [6.025, 7.94, 12.08], [8.563, 2.838, 6.212], [2.922, 0.53, 12.04], [8.208, 5.837, 6.182], [6.938, 1.916, 10.219], [2.876, 1.287, 7.759], [5.552, 1.506, 12.447], [8.455, 3.114, 7.825], [5.592, 3.574, 6.077], [0.738, 3.896, 10.437], [9.53, 8.482, 6.421], [0.432, 0.506, 7.75], [6.58, 5.996, 6.134], [1.726, 0.815, 5.472], [1.627, 8.834, 10.814], [4.114, 5.325, 7.068], [0.811, 6.047, 8.761], [7.326, 1.817, 5.796], [7.536, 7.656, 11.59], [4.588, 0.909, 10.131], [4.159, 1.531, 11.569], [4.509, 7.374, 12.063], [1.43, 6.865, 7.509], [7.017, 1.942, 11.845], [1.761, 5.754, 6.358], [8.345, 4.65, 11.733], [9.786, 4.493, 12.467], [8.563, 4.352, 5.526], [4.522, 5.728, 12.128], [5.712, 1.647, 7.91], [3.938, 7.895, 10.607], [5.797, 2.002, 6.339], [8.521, 8.756, 12.298], [2.737, 7.598, 8.139], [9.898, 2.016, 5.83], [8.053, 3.444, 21.391], [9.527, 10.443, 22.775], [3.573, 1.534, 16.031], [9.529, 3.444, 22.776], [1.69, 8.693, 21.672], [0.473, 9.306, 14.715], [0.323, 5.192, 23.143], [2.803, 6.943, 21.388], [9.549, 8.482, 18.97], [5.524, 6.945, 21.194], [8.382, 1.695, 23.204], [3.13, 5.194, 23.202], [8.051, 6.947, 21.392], [2.874, 2.755, 14.095], [5.36, 3.598, 19.055], [2.743, 8.86, 17.478], [0.322, 8.694, 23.146], [6.737, 8.718, 19.559], [5.523, 10.444, 21.194], [5.421, 10.287, 19.058], [4.398, 5.395, 18.282], [0.392, 6.871, 18.983], [0.276, 3.443, 21.188], [5.571, 1.693, 23.151], [2.805, 3.444, 21.387], [8.382, 8.696, 23.204], [4.277, 3.442, 22.778], [3.775, 2.574, 18.894], [6.94, 1.695, 21.679], [3.129, 1.694, 23.201], [8.931, 8.862, 15.942], [1.294, 10.391, 17.42], [6.942, 5.194, 21.678], [1.103, 1.671, 19.459], [5.654, 6.889, 19.025], [0.177, 10.264, 19.079], [0.274, 10.442, 21.189], [6.585, 10.347, 17.444], [0.274, 6.944, 21.189], [8.383, 5.196, 23.203], [8.059, 8.87, 17.669], [6.938, 8.695, 21.681], [1.692, 5.192, 21.672], [1.888, 6.987, 17.542], [2.9, 5.222, 16.803], [2.527, 1.658, 17.674], [6.736, 5.175, 19.587], [4.274, 10.443, 22.779], [3.61, 10.578, 18.385], [6.643, 3.561, 17.544], [1.536, 5.226, 19.595], [8.169, 5.067, 17.759], [1.691, 1.694, 21.672], [9.527, 6.944, 22.775], [1.53, 8.687, 19.517], [5.571, 5.193, 23.148], [8.647, 4.636, 15.864], [4.274, 6.942, 22.778], [5.526, 3.443, 21.194], [7.667, 1.749, 17.56], [3.34, 6.379, 15.267], [9.824, 6.509, 17.175], [3.129, 8.694, 23.2], [7.129, 6.939, 17.648], [0.322, 1.694, 23.143], [8.973, 10.806, 18.218], [4.429, 8.329, 18.494], [7.98, 1.9, 15.657], [0.325, 3.622, 19.083], [2.802, 10.444, 21.388], [8.051, 10.445, 21.391], [5.57, 8.694, 23.153], [3.938, 3.831, 15.906], [3.365, 8.684, 15.648], [0.443, 5.054, 15.629], [1.616, 3.551, 17.506], [1.483, 0.893, 14.443], [3.523, 2.682, 15.309], [9.596, 0.663, 14.57], [-0.264, 7.162, 14.904], [9.198, 1.847, 15.084], [6.454, 1.66, 19.431], [10.115, 2.886, 15.126], [-0.194, 6.279, 15.903], [9.867, 4.158, 15.52], [3.75, 7.894, 13.406], [3.479, 7.64, 14.747], [9.522, 5.281, 19.264], [9.983, 8.492, 15.166], [0.353, 0.149, 14.51], [9.134, 3.067, 18.139], [1.757, 2.038, 13.759]]}, "notes_on_the_results": {"known_limit": "The melt's height was fixed by an assumed volume for each oxide, mostly near its crystal's, so the added thickness largely repeats that input, and says little about which volumes suit a glass. Also, the blank's own HfO₂ opens about two Si–O–Si bridges a cell, and leaves about four more oxygens on one Si, so a gain in bridges against the blank needn't mean that a layer makes any. "}, "run_times": ["melt and quench of 2 cells with the learned potential PET-MAD, 64 runs (164 atoms): 2,351 to 4,803 s each on 4 vCPUs (AMD EPYC, Intel Xeon).", "r²SCAN relaxation, 128 runs (164 atoms): 96 to 655 s each on 16 vCPUs (AMD EPYC, Intel Xeon).", "HSE06 single point, 4 runs (164 atoms): 414 to 902 s each on 16 vCPUs (AMD EPYC, Intel Xeon)."]}